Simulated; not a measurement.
{"material": "amorphous Zr₀.₉Y₀.₁O₁.₉₅ on AlGaAs₂", "family": "amorphous insulators on silicon, germanium and other cubic channels", "design": {"channel": "AlGaAs2", "host": "Zr", "guest": "Y", "share": 0.1, "nitrogen": 0}, "what": "one periodic stack of amorphous Zr₀.₉Y₀.₁O₁.₉₅ and AlGaAs₂(001), with two interfaces", "formula": "Al24Ga24Y4Zr38As40O94", "method": "A stack is periodic, with two abrupt interfaces on AlGaAs₂(001), and has no native oxide, interlayer, hydrogen or fixed charge. Both of the channel's faces end in Al and Ga. The insulator has just enough extra anions to take the electrons of the faces' cut bonds. The channel is an unstrained, ordered cell of eight atoms, and not a random alloy. The insulator was melted and quenched between the faces by the learned potential PET-MAD, with every mass set to 25 u, under restraints that keep the channel whole, its back bonds free of anions, the anions apart and the film unpolarised. Then r²SCAN relaxed it for up to about eight steps at one k-point, with the channel's inner planes held, and lined up the two sides by the potentials at their atoms. The insulator's edges are medians over 6 cells of the glass alone, which PET-MAD quenched and r²SCAN relaxed. They are from PBE0 with 1/ε∞ of exact exchange, in one snapshot of PET-MAD's zero-point and 300 K vibrations. The channel's edges are HSE06's at r²SCAN's lattice, with the valence edge raised as spin–orbit coupling raises r²SCAN's. The code is our DFT code, but for the channel's lattice and spin–orbit shift and the glass's ε∞, which are VASP's.", "check_against_measurements": {"summary": "This method failed its check, against internal photoemission from one group on 12 channels and photoemission from seven groups on silicon. Between channels, a change in the insulator's conduction edge over the channel's valence edge was 0.68 eV off (root mean square), where 0.5 was allowed and predicting no change gives 0.70. A change of insulator was 0.69 eV off for electrons, against 0.64, and 0.87 for holes, against 0.92. Without silica, both were about twice as far off as predicting no change. Against internal photoemission, the conduction edges of insulators other than silica lay 0.5 eV too low on silicon, on average, and 0.5 eV too high on germanium. Barriers for holes were 0.7 eV too high on average, and Al₂O₃'s and HfO₂'s on silicon 0.9 to 2.3 eV too high. Nine of the alloy channels weren't compared, SiGe among them. The channel's gap, which the barrier for electrons subtracts, is unchecked, as are the density, the permittivity and the bonds.", "properties": {}}, "caveats": ["The potential feels no long-range field, and it sets where the ions near the interface end up, and so the interface's dipole. Melting eight pairs again in r²SCAN moved their mean barriers by up to 0.7 eV, and the standard errors leave that out.", "A stack has a gap if r²SCAN gives it over 0.3 eV at its one k-point. The others are averaged in, and the mean is unsound if they are the majority.", "By our own rule, a cell is partly crystallised if its cations' strongest Bragg peak is over half a perfect crystal's. Glassy ones have 0.15 to 0.4 of it, and some lie between.", "The hybrid's gaps of these glasses can miss those of real films by about 2 eV either way. Silica's is 9.9 eV against a measured 8.9 (Afanas'ev and Stesmans, 2000)."], "this_stack": {"electron_barrier_ev": 1.221, "hole_barrier_ev": 2.529, "r2scan_gap_at_one_k_point_ev": 2.125}, "mean_of_all_stacks": {"electron_barrier_ev": 0.796, "hole_barrier_ev": 2.954, "percent_with_a_gap": 100.0}, "partly_crystallised": false, "strongest_bragg_peak_of_the_cations": 0.296, "mean_atom_of_the_channel_faces": {"bonds_to_insulator_anions": 2.062, "bonds_to_insulator_cations": 0.0, "bonds_along_the_face": 0.0, "share_with_under_four_bonds": 0.0}, "largest_force_left_ev_angstrom": 0.119, "quench_ps": 13.8, "structure_from_learned_potential": {"lattice_angstrom": [[11.347, 0.0, 0.0], [0.0, 11.347, 0.0], [0.0, 0.0, 30.815]], "sites_fractional": [["Al", 0.9776, 0.9566, 0.4604], ["Ga", 0.2677, 0.2318, 0.4633], ["Al", 0.0251, 0.5129, 0.4568], ["Ga", 0.2369, 0.7262, 0.4578], ["Al", 0.5145, 0.0342, 0.4732], ["Ga", 0.7418, 0.2316, 0.4617], ["Al", 0.532, 0.5127, 0.4579], ["Ga", 0.7396, 0.7468, 0.4587], ["As", 0.136, 0.3647, 0.4171], ["As", 0.3812, 0.1121, 0.4145], ["As", 0.1288, 0.8706, 0.4143], ["As", 0.3815, 0.6185, 0.4153], ["As", 0.6287, 0.3658, 0.4133], ["As", 0.8829, 0.1197, 0.419], ["As", 0.6139, 0.8854, 0.4202], ["As", 0.8738, 0.6182, 0.4148], ["Al", 0.0023, 0.249, 0.3704], ["Ga", 0.2502, 0.9977, 0.3681], ["Al", 0.9973, 0.7458, 0.3689], ["Ga", 0.2508, 0.4966, 0.3692], ["Al", 0.497, 0.2463, 0.3682], ["Ga", 0.7465, 0.9986, 0.3712], ["Al", 0.5012, 0.7549, 0.3706], ["Ga", 0.7514, 0.4979, 0.3681], ["As", 0.1246, 0.125, 0.3222], ["As", 0.3754, 0.375, 0.3222], ["As", 0.1246, 0.625, 0.3222], ["As", 0.3754, 0.875, 0.3222], ["As", 0.6246, 0.125, 0.3222], ["As", 0.8754, 0.375, 0.3222], ["As", 0.6246, 0.625, 0.3222], ["As", 0.8754, 0.875, 0.3222], ["Al", 0.0, 0.0, 0.2762], ["Ga", 0.25, 0.25, 0.2762], ["Al", 0.0, 0.5, 0.2762], ["Ga", 0.25, 0.75, 0.2762], ["Al", 0.5, 0.0, 0.2762], ["Ga", 0.75, 0.25, 0.2762], ["Al", 0.5, 0.5, 0.2762], ["Ga", 0.75, 0.75, 0.2762], ["As", 0.1246, 0.375, 0.2301], ["As", 0.3754, 0.125, 0.2301], ["As", 0.1246, 0.875, 0.2301], ["As", 0.3754, 0.625, 0.2301], ["As", 0.6246, 0.375, 0.2301], ["As", 0.8754, 0.125, 0.2301], ["As", 0.6246, 0.875, 0.2301], ["As", 0.8754, 0.625, 0.2301], ["Al", 0.0, 0.25, 0.1841], ["Ga", 0.25, 0.0, 0.1841], ["Al", 0.0, 0.75, 0.1841], ["Ga", 0.25, 0.5, 0.1841], ["Al", 0.5, 0.25, 0.1841], ["Ga", 0.75, 0.0, 0.1841], ["Al", 0.5, 0.75, 0.1841], ["Ga", 0.75, 0.5, 0.1841], ["As", 0.1246, 0.125, 0.1381], ["As", 0.3754, 0.375, 0.1381], ["As", 0.1246, 0.625, 0.1381], ["As", 0.3754, 0.875, 0.1381], ["As", 0.6246, 0.125, 0.1381], ["As", 0.8754, 0.375, 0.1381], ["As", 0.6246, 0.625, 0.1381], ["As", 0.8754, 0.875, 0.1381], ["Al", 0.9905, 0.0128, 0.0943], ["Ga", 0.2465, 0.2553, 0.0904], ["Al", 0.001, 0.5027, 0.091], ["Ga", 0.2521, 0.7459, 0.094], ["Al", 0.5026, 0.0039, 0.0896], ["Ga", 0.7512, 0.2484, 0.0905], ["Al", 0.502, 0.4996, 0.0917], ["Ga", 0.7432, 0.7573, 0.0913], ["As", 0.1253, 0.3842, 0.0412], ["As", 0.3776, 0.137, 0.0442], ["As", 0.1124, 0.8741, 0.057], ["As", 0.3814, 0.6294, 0.0463], ["As", 0.6244, 0.3737, 0.0443], ["As", 0.8898, 0.1431, 0.0425], ["As", 0.6338, 0.8875, 0.0402], ["As", 0.8717, 0.6315, 0.0476], ["Al", 0.9795, 0.301, 0.9895], ["Ga", 0.2408, 0.9936, 0.0158], ["Al", 0.9847, 0.7728, 0.0061], ["Ga", 0.2773, 0.49, 0.9995], ["Al", 0.4863, 0.2758, 0.994], ["Ga", 0.788, 0.0019, 0.9958], ["Al", 0.4713, 0.7858, 0.0022], ["Ga", 0.7605, 0.4953, 0.0026], ["O", 0.3328, 0.8469, 0.8064], ["O", 0.7989, 0.008, 0.5542], ["O", 0.6251, 0.5746, 0.6854], ["O", 0.3488, 0.8805, 0.9958], ["O", 0.9961, 0.2538, 0.6669], ["O", 0.1317, 0.6111, 0.4748], ["Zr", 0.7538, 0.1346, 0.7958], ["O", 0.0352, 0.7957, 0.6714], ["O", 0.8952, 0.179, 0.8345], ["O", 0.4005, 0.3002, 0.7696], ["O", 0.7525, 0.0882, 0.9477], ["Zr", 0.5361, 0.1341, 0.8915], ["O", 0.0317, 0.0371, 0.6154], ["O", 0.2345, 0.9853, 0.5598], ["O", 0.5571, 0.5073, 0.6009], ["O", 0.5251, 0.4627, 0.5131], ["O", 0.5489, 0.8301, 0.6796], ["O", 0.1933, 0.9651, 0.8794], ["O", 0.7514, 0.3121, 0.517], ["Zr", 0.5022, 0.6653, 0.7132], ["O", 0.4942, 0.7316, 0.5561], ["Zr", 0.3372, 0.1353, 0.5581], ["O", 0.8808, 0.4114, 0.9749], ["O", 0.6799, 0.5384, 0.7884], ["O", 0.0175, 0.4954, 0.5932], ["O", 0.8682, 0.8284, 0.609], ["O", 0.529, 0.253, 0.9405], ["O", 0.4505, 0.0539, 0.8372], ["O", 0.3825, 0.3795, 0.9783], ["Zr", 0.973, 0.6864, 0.6192], ["Y", 0.5296, 0.4177, 0.8064], ["O", 0.3077, 0.1976, 0.9051], ["Zr", 0.5238, 0.2101, 0.6407], ["O", 0.1204, 0.8417, 0.7744], ["Zr", 0.8364, 0.1688, 0.8985], ["Y", 0.5872, 0.6514, 0.9049], ["O", 0.4784, 0.2808, 0.8568], ["Zr", 0.3225, 0.3949, 0.7251], ["O", 0.2597, 0.5232, 0.9398], ["O", 0.8627, 0.5748, 0.6494], ["Zr", 0.8719, 0.8489, 0.5397], ["Zr", 0.1441, 0.1443, 0.6638], ["O", 0.5868, 0.7792, 0.8485], ["O", 0.1904, 0.1762, 0.5117], ["Zr", 0.5049, 0.9032, 0.8097], ["O", 0.7323, 0.7511, 0.5242], ["Zr", 0.3384, 0.8964, 0.9292], ["O", 0.4377, 0.5306, 0.7505], ["Zr", 0.4151, 0.9391, 0.6611], ["O", 0.7305, 0.1119, 0.7287], ["Zr", 0.9251, 0.9479, 0.6556], ["O", 0.2682, 0.0191, 0.687], ["Zr", 0.0809, 0.095, 0.5553], ["O", 0.4326, 0.2922, 0.5831], ["O", 0.0256, 0.2371, 0.941], ["O", 0.4382, 0.9857, 0.5196], ["Zr", 0.392, 0.4591, 0.6126], ["O", 0.4923, 0.5029, 0.8793], ["O", 0.8484, 0.4098, 0.7019], ["O", 0.5483, 0.0657, 0.6787], ["O", 0.6827, 0.296, 0.7918], ["O", 0.9086, 0.8872, 0.9771], ["O", 0.1806, 0.9998, 0.9574], ["Zr", 0.1428, 0.1444, 0.9043], ["O", 0.2764, 0.7583, 0.8958], ["Y", 0.3194, 0.1981, 0.8226], ["O", 0.5884, 0.7634, 0.7611], ["Zr", 0.3866, 0.3799, 0.9065], ["Zr", 0.2235, 0.6977, 0.661], ["O", 0.8703, 0.8517, 0.4709], ["O", 0.9228, 0.9968, 0.7887], ["O", 0.9732, 0.0439, 0.9009], ["Zr", 0.1794, 0.8123, 0.8385], ["O", 0.1523, 0.6962, 0.6013], ["O", 0.9509, 0.2253, 0.5552], ["Zr", 0.027, 0.1392, 0.7892], ["O", 0.4767, 0.989, 0.9198], ["O", 0.427, 0.0624, 0.6103], ["O", 0.8095, 0.0931, 0.6444], ["O", 0.79, 0.3378, 0.8938], ["Zr", 0.8224, 0.2274, 0.6909], ["O", 0.6301, 0.2072, 0.5839], ["Zr", 0.9525, 0.8632, 0.7491], ["O", 0.2675, 0.3904, 0.857], ["Zr", 0.9886, 0.434, 0.6576], ["O", 0.0185, 0.5167, 0.903], ["O", 0.6268, 0.6241, 0.4734], ["O", 0.3386, 0.8212, 0.6206], ["Zr", 0.6403, 0.9504, 0.7208], ["O", 0.2559, 0.7428, 0.5184], ["O", 0.8385, 0.3457, 0.6162], ["Zr", 0.7144, 0.6974, 0.8082], ["O", 0.4063, 0.2334, 0.5035], ["Y", 0.8281, 0.4169, 0.7741], ["O", 0.1862, 0.4413, 0.7646], ["O", 0.0805, 0.7346, 0.9632], ["Zr", 0.1437, 0.632, 0.913], ["O", 0.3563, 0.5761, 0.6645], ["O", 0.4791, 0.7573, 0.9473], ["O", 0.4505, 0.9618, 0.7471], ["Zr", 0.8859, 0.4089, 0.5543], ["O", 0.6628, 0.304, 0.6662], ["O", 0.2699, 0.5037, 0.5695], ["Zr", 0.1312, 0.4652, 0.8237], ["O", 0.4193, 0.3429, 0.6649], ["O", 0.9607, 0.4453, 0.8199], ["O", 0.2123, 0.2751, 0.6968], ["Zr", 0.0369, 0.9008, 0.9263], ["Zr", 0.8438, 0.4943, 0.9061], ["O", 0.8103, 0.8891, 0.7061], ["O", 0.0332, 0.7852, 0.8799], ["O", 0.9078, 0.2336, 0.7545], ["Zr", 0.134, 0.5953, 0.5442], ["Zr", 0.5589, 0.2922, 0.5297], ["O", 0.7171, 0.5637, 0.9502], ["O", 0.9805, 0.7048, 0.551], ["O", 0.0216, 0.024, 0.7059], ["O", 0.1053, 0.5599, 0.6732], ["O", 0.3182, 0.7893, 0.7071], ["Zr", 0.8004, 0.1562, 0.5832], ["O", 0.2036, 0.1863, 0.6019], ["O", 0.6638, 0.9722, 0.7879], ["O", 0.7601, 0.5291, 0.571], ["O", 0.0125, 0.9705, 0.5156], ["O", 0.7601, 0.6166, 0.8675], ["Zr", 0.7098, 0.4773, 0.6413], ["Zr", 0.2709, 0.9348, 0.7483], ["O", 0.6161, 0.1463, 0.4874], ["O", 0.6927, 0.113, 0.862], ["O", 0.8669, 0.7404, 0.7811], ["O", 0.2019, 0.0821, 0.777], ["Zr", 0.6157, 0.6181, 0.5419], ["Zr", 0.3561, 0.8465, 0.5547], ["O", 0.1227, 0.2041, 0.8426], ["O", 0.1667, 0.6308, 0.8415], ["O", 0.9999, 0.4681, 0.5101]]}, "structure_after_r2scan": {"lattice_angstrom": [[11.347, 0.0, 0.0], [0.0, 11.347, 0.0], [0.0, 0.0, 30.815]], "sites_fractional": [["Al", 0.9716, 0.9544, 0.457], ["Ga", 0.2617, 0.2327, 0.4627], ["Al", 0.0219, 0.5091, 0.4572], ["Ga", 0.2314, 0.7257, 0.4585], ["Al", 0.5099, 0.0348, 0.4726], ["Ga", 0.7343, 0.2354, 0.4624], ["Al", 0.5282, 0.5119, 0.4577], ["Ga", 0.7348, 0.7429, 0.4576], ["As", 0.134, 0.3645, 0.4166], ["As", 0.377, 0.1127, 0.4143], ["As", 0.1274, 0.8691, 0.4135], ["As", 0.3787, 0.6205, 0.416], ["As", 0.6256, 0.3663, 0.4127], ["As", 0.8774, 0.1225, 0.4193], ["As", 0.6106, 0.8847, 0.4202], ["As", 0.8722, 0.6153, 0.4147], ["Al", 0.0003, 0.248, 0.3701], ["Ga", 0.2493, 0.9968, 0.3676], ["Al", 0.9961, 0.7438, 0.3687], ["Ga", 0.2503, 0.4974, 0.369], ["Al", 0.4951, 0.2448, 0.3681], ["Ga", 0.7445, 0.9982, 0.3713], ["Al", 0.4996, 0.7544, 0.3704], ["Ga", 0.75, 0.4967, 0.3676], ["As", 0.1246, 0.125, 0.3222], ["As", 0.3754, 0.375, 0.3222], ["As", 0.1246, 0.625, 0.3222], ["As", 0.3754, 0.875, 0.3222], ["As", 0.6246, 0.125, 0.3222], ["As", 0.8754, 0.375, 0.3222], ["As", 0.6246, 0.625, 0.3222], ["As", 0.8754, 0.875, 0.3222], ["Al", 0.0, 0.0, 0.2762], ["Ga", 0.25, 0.25, 0.2762], ["Al", 0.0, 0.5, 0.2762], ["Ga", 0.25, 0.75, 0.2762], ["Al", 0.5, 0.0, 0.2762], ["Ga", 0.75, 0.25, 0.2762], ["Al", 0.5, 0.5, 0.2762], ["Ga", 0.75, 0.75, 0.2762], ["As", 0.1246, 0.375, 0.2301], ["As", 0.3754, 0.125, 0.2301], ["As", 0.1246, 0.875, 0.2301], ["As", 0.3754, 0.625, 0.2301], ["As", 0.6246, 0.375, 0.2301], ["As", 0.8754, 0.125, 0.2301], ["As", 0.6246, 0.875, 0.2301], ["As", 0.8754, 0.625, 0.2301], ["Al", 0.0, 0.25, 0.1841], ["Ga", 0.25, 0.0, 0.1841], ["Al", 0.0, 0.75, 0.1841], ["Ga", 0.25, 0.5, 0.1841], ["Al", 0.5, 0.25, 0.1841], ["Ga", 0.75, 0.0, 0.1841], ["Al", 0.5, 0.75, 0.1841], ["Ga", 0.75, 0.5, 0.1841], ["As", 0.1246, 0.125, 0.1381], ["As", 0.3754, 0.375, 0.1381], ["As", 0.1246, 0.625, 0.1381], ["As", 0.3754, 0.875, 0.1381], ["As", 0.6246, 0.125, 0.1381], ["As", 0.8754, 0.375, 0.1381], ["As", 0.6246, 0.625, 0.1381], ["As", 0.8754, 0.875, 0.1381], ["Al", 0.9931, 0.0104, 0.0928], ["Ga", 0.2469, 0.2547, 0.0909], ["Al", 0.999, 0.5035, 0.0917], ["Ga", 0.2508, 0.7478, 0.0937], ["Al", 0.4996, 0.004, 0.0894], ["Ga", 0.7509, 0.2481, 0.0887], ["Al", 0.5046, 0.497, 0.0901], ["Ga", 0.7456, 0.7523, 0.0919], ["As", 0.1249, 0.3853, 0.0445], ["As", 0.3713, 0.1344, 0.0422], ["As", 0.1133, 0.8724, 0.0531], ["As", 0.3802, 0.6303, 0.0461], ["As", 0.6228, 0.369, 0.0397], ["As", 0.8892, 0.139, 0.0407], ["As", 0.633, 0.8821, 0.0428], ["As", 0.8674, 0.6237, 0.0461], ["Al", 0.9932, 0.2957, 0.9905], ["Ga", 0.238, 0.9914, 0.0086], ["Al", 0.9772, 0.7682, 0.0058], ["Ga", 0.2708, 0.4918, 0.0011], ["Al", 0.4751, 0.2709, 0.9905], ["Ga", 0.7816, 0.9922, 0.9974], ["Al", 0.4735, 0.7851, 0.0034], ["Ga", 0.7685, 0.4833, 0.997], ["O", 0.2993, 0.8547, 0.8088], ["O", 0.7983, 0.007, 0.552], ["O", 0.6191, 0.5622, 0.6838], ["O", 0.3621, 0.8903, 0.9929], ["O", 0.9642, 0.2336, 0.6611], ["O", 0.1284, 0.6083, 0.4743], ["Zr", 0.7266, 0.116, 0.7947], ["O", 0.9936, 0.7795, 0.6719], ["O", 0.8633, 0.1303, 0.8383], ["O", 0.3719, 0.2978, 0.7576], ["O", 0.7152, 0.0587, 0.9498], ["Zr", 0.4796, 0.1401, 0.8797], ["O", 0.0127, 0.0273, 0.6115], ["O", 0.2248, 0.9825, 0.5553], ["O", 0.5625, 0.4896, 0.5979], ["O", 0.5176, 0.4634, 0.5128], ["O", 0.5172, 0.8219, 0.6768], ["O", 0.1111, 0.9686, 0.8647], ["O", 0.741, 0.316, 0.5187], ["Zr", 0.4945, 0.6544, 0.7075], ["O", 0.4887, 0.7248, 0.5553], ["Zr", 0.3239, 0.1332, 0.5562], ["O", 0.8873, 0.3942, 0.9727], ["O", 0.6515, 0.5281, 0.7801], ["O", 0.0134, 0.4765, 0.598], ["O", 0.8446, 0.816, 0.6046], ["O", 0.4951, 0.24, 0.9351], ["O", 0.4198, 0.0818, 0.8193], ["O", 0.3739, 0.3811, 0.9781], ["Zr", 0.9433, 0.6721, 0.6162], ["Y", 0.5072, 0.4009, 0.7917], ["O", 0.2936, 0.1687, 0.8912], ["Zr", 0.5039, 0.2065, 0.6413], ["O", 0.0938, 0.8384, 0.7705], ["Zr", 0.7892, 0.1403, 0.9], ["Y", 0.5922, 0.647, 0.9037], ["O", 0.4458, 0.3016, 0.8497], ["Zr", 0.2763, 0.4029, 0.7202], ["O", 0.2449, 0.5317, 0.9426], ["O", 0.8682, 0.5566, 0.6559], ["Zr", 0.8682, 0.8468, 0.5365], ["Zr", 0.1147, 0.1335, 0.6593], ["O", 0.5684, 0.7674, 0.8444], ["O", 0.1789, 0.177, 0.5099], ["Zr", 0.4722, 0.9104, 0.8146], ["O", 0.7256, 0.7523, 0.5226], ["Zr", 0.3469, 0.8703, 0.9264], ["O", 0.3997, 0.5306, 0.7427], ["Zr", 0.3858, 0.9395, 0.6613], ["O", 0.707, 0.0962, 0.728], ["Zr", 0.8959, 0.9388, 0.6504], ["O", 0.2495, 0.0377, 0.6882], ["Zr", 0.0676, 0.0923, 0.5521], ["O", 0.4184, 0.2904, 0.5829], ["O", 0.0812, 0.2416, 0.9494], ["O", 0.4334, 0.9877, 0.5192], ["Zr", 0.3902, 0.4607, 0.6106], ["O", 0.4714, 0.5132, 0.8892], ["O", 0.8436, 0.3898, 0.7019], ["O", 0.5231, 0.0587, 0.6788], ["O", 0.6629, 0.2845, 0.7873], ["O", 0.8976, 0.8795, 0.9773], ["O", 0.1863, 0.9792, 0.9474], ["Zr", 0.1222, 0.1408, 0.9005], ["O", 0.2409, 0.7668, 0.8941], ["Y", 0.2769, 0.2229, 0.8139], ["O", 0.5763, 0.7545, 0.7544], ["Zr", 0.3675, 0.3904, 0.9075], ["Zr", 0.2105, 0.6885, 0.6604], ["O", 0.8641, 0.8498, 0.4679], ["O", 0.8914, 0.979, 0.7798], ["O", 0.9498, 0.0578, 0.9166], ["Zr", 0.1374, 0.8063, 0.8345], ["O", 0.1238, 0.6844, 0.6048], ["O", 0.9397, 0.2237, 0.5534], ["Zr", 0.997, 0.1186, 0.7931], ["O", 0.4486, 0.9561, 0.8866], ["O", 0.4063, 0.0611, 0.61], ["O", 0.7837, 0.0845, 0.6418], ["O", 0.7759, 0.3124, 0.8978], ["Zr", 0.8013, 0.2115, 0.6913], ["O", 0.612, 0.1978, 0.5838], ["Zr", 0.9269, 0.8421, 0.7408], ["O", 0.2327, 0.3941, 0.8652], ["Zr", 0.0027, 0.4136, 0.6626], ["O", 0.0117, 0.4971, 0.8997], ["O", 0.6298, 0.6164, 0.4738], ["O", 0.3174, 0.8232, 0.6176], ["Zr", 0.6116, 0.9364, 0.7204], ["O", 0.2471, 0.7404, 0.52], ["O", 0.8132, 0.3337, 0.6119], ["Zr", 0.6887, 0.6875, 0.8025], ["O", 0.396, 0.2369, 0.5031], ["Y", 0.8048, 0.4081, 0.7723], ["O", 0.1614, 0.3964, 0.7745], ["O", 0.0673, 0.7306, 0.9615], ["Zr", 0.124, 0.6263, 0.9118], ["O", 0.363, 0.5952, 0.6568], ["O", 0.4803, 0.7557, 0.9471], ["O", 0.4252, 0.9454, 0.7462], ["Zr", 0.8829, 0.4053, 0.5555], ["O", 0.6461, 0.2949, 0.6678], ["O", 0.2644, 0.5066, 0.5696], ["Zr", 0.0918, 0.4475, 0.8314], ["O", 0.3931, 0.3447, 0.6635], ["O", 0.9135, 0.4342, 0.8277], ["O", 0.1561, 0.3049, 0.6835], ["Zr", 0.0232, 0.8969, 0.9242], ["Zr", 0.8361, 0.4725, 0.8955], ["O", 0.781, 0.8804, 0.7012], ["O", 0.003, 0.7708, 0.881], ["O", 0.8849, 0.2184, 0.7582], ["Zr", 0.127, 0.594, 0.5438], ["Zr", 0.5476, 0.2931, 0.5308], ["O", 0.7282, 0.5525, 0.9439], ["O", 0.9719, 0.6975, 0.548], ["O", 0.998, 0.0131, 0.6979], ["O", 0.1313, 0.5359, 0.6846], ["O", 0.2727, 0.807, 0.7025], ["Zr", 0.7849, 0.1555, 0.5813], ["O", 0.1842, 0.1769, 0.5991], ["O", 0.6329, 0.96, 0.7878], ["O", 0.7734, 0.5455, 0.5761], ["O", 0.0083, 0.9645, 0.5121], ["O", 0.7403, 0.5951, 0.8594], ["Zr", 0.7132, 0.4666, 0.6417], ["Zr", 0.2459, 0.9381, 0.7489], ["O", 0.6085, 0.1495, 0.4873], ["O", 0.6476, 0.1083, 0.8593], ["O", 0.8459, 0.7212, 0.7755], ["O", 0.1692, 0.0878, 0.7744], ["Zr", 0.6153, 0.6162, 0.5425], ["Zr", 0.3512, 0.8471, 0.5539], ["O", 0.0843, 0.2214, 0.8417], ["O", 0.1365, 0.6204, 0.8394], ["O", 0.9995, 0.4657, 0.5113]]}, "definitions": "The barrier for holes is the channel's valence edge less the insulator's, and that for electrons is the insulator's conduction edge less the channel's. By our own rule, the glass's valence edge passes over one filled level for every 20 anions, which in oxides usually puts it 0.2 to 0.7 eV under the highest, and with nitrogen can put it further. Its conduction edge passes over up to as many empty levels that are spread over fewer than ten atoms.", "run_times": ["r²SCAN and HSE06 on the channel's crystal in our DFT code (8 atoms): 41 s on 16 vCPUs (AMD EPYC).", "melt, quench and vibrations of the glass with PET-MAD, 6 runs (103 atoms): 875 to 2,463 s each on 4 vCPUs (AMD EPYC, Intel Xeon).", "r²SCAN relaxation of the glass in our DFT code, 6 runs (103 atoms): 186 to 377 s each on 16 vCPUs (AMD EPYC).", "levels of the glass in our DFT code, once with HSE06 and twice with dielectric-dependent PBE0, 6 runs (103 atoms): 260 to 349 s each on 16 vCPUs (AMD EPYC, Intel Xeon).", "melt and quench of the insulator on the channel with PET-MAD, 10 runs (224 atoms): 934 to 1,354 s each on 16 vCPUs (AMD EPYC, Intel Xeon).", "r²SCAN relaxation of the stack in our DFT code, 10 runs (224 atoms): 198 to 638 s each on 16 vCPUs (AMD EPYC, Intel Xeon)."]}